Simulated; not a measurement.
{"formula": "BaPd2SnP", "space_group": "P4/nmm", "property": "optical response and colour of a metal", "method": {"name": "r²SCAN", "program": "dft", "known_error": "In our tests on 21 metals, its reflectance near 633 nm missed the measured one by 4 percentage points in the median, but by 19 to 28 in copper, TiN and AuAl₂, and in an earlier test by 38 in VN."}, "notes": ["The spectrum is that of independent particles, without local fields or spin–orbit coupling. The free electrons' damping isn't calculated, but taken as 0.1 eV. The transitions between bands are smeared by 0.1 eV, and their lifetimes, which would smooth peaks and dips, are left out.", "A reflectance is a flat surface's at normal incidence, and the colour is that of its mirror reflection in daylight. They and ε are means over polarisations. The film is free-standing and has that mean ε, and the sunlight is AM1.5G. The sphere is far smaller than the wavelength, and a value for a range is a mean over photon energy. The dip is the lowest clear local minimum from 390 to 750 nm, and its place is only rough.", "The lowest plasmon is taken as the first energy at which ε₁ rises through zero with an ε₂ under 2, or under 5 if that zero is sharp. The strongest peak of energy loss can lie far higher."], "values": {"unscreened_plasma_energy_of_free_electrons_eV": 4.6, "least_unscreened_plasma_energy_over_polarisations_eV": 3.74, "polarisation_of_plasmon_and_onset": "across c", "lowest_plasmon_eV": 2.63, "interband_onset_eV": null, "width_of_clear_window_above_plasmon_eV": 0.0, "reflectance_percent": {"450 nm": 20, "550 nm": 58, "633 nm": 62, "650 nm": 62}, "permittivity_at_633_nm": {"ε1": -7.5, "ε2": 11}, "dip_in_reflectance": {"wavelength_nm": 460, "reflectance_percent": 19}, "interband_ε2": {"0.5 eV": 36, "0.75 eV": 36, "1 eV": 25, "1.25 eV": 19, "1.5 eV": 15, "2 eV": 9.8, "3 eV": 6.3, "5 eV": 7.3}, "plasmonic_quality_−ε1/ε2_at_633_nm": 0.69, "colour_CIELAB": {"L*": 79, "a*": -1, "b*": 39, "C*": 39}, "sunlight_absorbed_by_an_opaque_piece_percent": 41, "daylight_through_a_10_nm_film_percent": 53, "width_of_hyperbolic_range_eV": 0.0, "absorption_of_a_small_sphere_in_water_um2_per_um3": {"400 to 700 nm": 29, "700 to 1350 nm": 6.8}, "mean_interband_ε2_from_800_to_2500_nm": 26}, "structure": {"origin_choice": 2, "cell": {"a": 4.49, "c": 10.657}, "sites": [["Ba", "2c", 0.25, 0.25, 0.2295], ["Pd", "2a", 0.75, 0.25, 0], ["Pd", "2c", 0.25, 0.25, 0.6542], ["Sn", "2b", 0.75, 0.25, 0.5], ["P", "2c", 0.25, 0.25, 0.887]], "relaxed_in": "r²SCAN", "starting_structure": "a calculated one from the Open Quantum Materials Database"}, "ground_state": {"method": "r²SCAN", "program": "dft", "energy_above_hull_meV_per_atom": 80, "magnetic_order": "none"}, "notes_on_the_results": {"notes": ["The free electrons' plasma energy is 4.60 eV (5.0 across c and 3.7 along c). The plasmon is given for light polarised across c, where the crystal conducts best. With the transitions between bands, the lowest plasmon lies at 2.63 eV, where that polarisation's ε₁ rises through zero and ε₂, with the free electrons' part, is 3.7. With such a loss a zero counts only if its width is under a fifth of its energy, and this one's width is 0.41 eV. By axis, the lowest plasmons are: 2.63 eV across c and 2.43 eV along c.", "Up to 8 eV, the mean ε₂ of the transitions between bands has a local peak of 8.5 at 3.4 eV. For light polarised across c, the ε₂ of the transitions between bands is already over 1 at 0.3 eV, the lowest energy that is looked at, so no onset is given. It is over 1 at the plasmon, so no clear window, in which it would stay under 1, opens there.", "Between 0.5 and 5 eV, a small sphere of it in water absorbs with its most prominent peak at 2.30 eV, where its cross-section for each volume is 50 μm² per μm³ and ε is −2.0 + 2.5i for the polarisation that absorbs most. The sphere's plasmon needs ε₁ near −3.5 and a small ε₂.", "From 5.14 eV to 6.37 eV, ε₁ is negative for one polarisation and positive for another, and that is the widest of several such stretches. But to count as hyperbolic it has to be larger in size than ε₂ in both, and no such range is 0.05 eV wide. Within that stretch it comes nearest at 6.02 eV, where ε is 1.2 + 5.3i across c and −1.1 + 5.2i along c."]}, "run_times": {"this_property": ["r²SCAN single point with independent-particle optics (10 atoms, 294 k-points, 147-point k-mesh for the optics, 160 bands, k·p interpolation between the k-points): 1.9 min on 4 vCPUs (Intel Xeon)."]}}